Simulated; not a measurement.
{"formula": "La2Pd5Si2", "space_group": "P4/mmm", "property": "orbital make-up of the electronic states", "method": {"name": "r²SCAN, with Löwdin's projections of the states", "program": "our DFT code", "known_error": "In our tests on 61 crystals, our DFT code and VASP agreed within 0.05 eV on a centre and 1 point on a share nine times in ten, but another choice of orbitals often changes a share by 10 to 60% of itself, and typically moves a centre by 0.1 eV, or by 0.3 for an early metal's d and 0.7 for a metal's p."}, "notes": ["Our DFT code projects the states on free atoms' orbitals, made orthogonal by Löwdin's method, and our own script averages over energy, so counts and shares are approximate.", "A shell's centre is the mean energy of the middle 80% of its filled states, over all its element's atoms, and its marks are the means around their 10% and 90% points. Its count includes its share of the bonds, so a formally empty shell has one too.", "Energies are from the Fermi level, and states are counted down to −12 eV, or −17 for La 5d and Si 3p. A shell may have gaps between its marks, so its centre is a mean and needn't be a level. Weight in a distant band can pull a mark far out, and the centre too.", "Densities of states are of both spins, and are converged to about 5%, except beside narrow peaks and in dips. Those at the Fermi level are averaged over about 0.1 eV, so beside a steep edge they take in its tail.", "The rest of the states lies in shells that aren't named, such as most elements' outer s, or in no orbital, as between the atoms. Most metals' empty p shells aren't projected on, so their neighbours' counts and shares take in part of that weight.", "The d shell of La is wide enough to take in part of the neighbours' states, so its weight in the filled states and at the Fermi level can be too high.", "The f shell of La is empty in the free atom, so its count is mixed in from other states, and its weight in the filled states and at the Fermi level depends much on the projection."], "values": {"filled_shells": {"La 5d": {"electrons_per_atom": 2.1, "centre_eV": -2.94, "lower_mark_eV": -6.0, "upper_mark_eV": -0.3}, "La 4f": {"electrons_per_atom": 0.2, "centre_eV": -2.59, "lower_mark_eV": -4.5, "upper_mark_eV": -0.4}, "Pd 4d": {"electrons_per_atom": 9.3, "centre_eV": -3.34, "lower_mark_eV": -4.8, "upper_mark_eV": -2.0}, "Si 3p": {"electrons_per_atom": 2.9, "centre_eV": -3.28, "lower_mark_eV": -6.2, "upper_mark_eV": -0.4}}, "states_at_the_fermi_level_per_eV_per_atom": 0.45, "mean_states_per_eV_per_atom_in_ranges_from_the_fermi_level": {"−1.5 to 0 eV": 0.44, "−0.3 to 0 eV": 0.57, "0 to 0.3 eV": 0.33, "0 to 1.5 eV": 0.35}, "shares_at_the_fermi_level_percent": {"La 5d": 27, "Pd 4d": 27, "Si 3p": 25, "La 4f": 3, "the rest": 18}, "states_at_the_fermi_level_per_eV_per_atom_of_its_element": {"La 5d": 0.55, "La 4f": 0.053, "Pd 4d": 0.22, "Si 3p": 0.51}}, "structure": {"cell": {"a": 4.312, "c": 8.954}, "sites": [["La", "1a", 0, 0, 0], ["La", "1b", 0, 0, 0.5], ["Pd", "1c", 0.5, 0.5, 0], ["Pd", "4i", 0, 0.5, 0.2321], ["Si", "2h", 0.5, 0.5, 0.3634]], "relaxed_in": "r²SCAN", "starting_structure": "a calculated one from the Alexandria database"}, "ground_state": {"method": "r²SCAN", "program": "our DFT code", "energy_above_hull_meV_per_atom": 24, "magnetic_order": "none"}, "notes_on_the_results": {"notes": ["Within 1.5 eV of the Fermi level the density of states, per eV and atom and averaged over about 0.1 eV, is highest (0.87) at +1.45 eV. Within 1.5 eV of the Fermi level it is lowest (0.16) at +0.95 eV."]}, "run_times": {"this_property": ["Our DFT code, r²SCAN single point with density of states (9 atoms, 256 k-points, 1,800-point k-mesh for the density of states): 17 s on 16 vCPUs (AMD EPYC)."]}}